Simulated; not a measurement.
{"formula": "Rb2Na3ReO6", "space_group": "C2/m", "property": "point defect", "of": {"defect": "Re vacancy"}, "method": {"name": "HSE06 supercell at one k-point, with the atoms held where r²SCAN left them after a search in PBEsol, and corrected for its size", "program": "VASP 6.6.1, with our DFT code for the band gap and the permittivities, and pydefect 0.10.1 for the correction"}, "notes": ["Charges from +3 to −7 were calculated, in a supercell of 48 atoms whose images lie 9.6 Å apart. There, at one mean-value k-point, away from Γ, VASP relaxed 81 defect structures with PBEsol, and then, with r²SCAN, the best at each charge that the defect held. A relaxation stops, often at its first step in the second functional, once it is predicted to gain under 4 meV more in the first or 8 meV in the second, and that gain is counted. One that runs out of steps may have up to 50 meV left. The size correction (after Kumagai and Oba) uses a static permittivity of 10.0 to 17.6 by axis.", "The remaining notes are on the crystal's structure and ground state.", "The gap in r²SCAN is typically 20 to 30% too narrow, by our tests."], "caution": "Some of these results are doubtful; see the notes after them.", "values": {"stable_charges": null, "transition_levels": null}, "structure": {"cell": {"a": 5.78, "b": 10.392, "c": 6.466, "beta": 115.15}, "sites": [["Rb", "4g", 0, 0.3251, 0], ["Na", "2a", 0, 0, 0], ["Na", "4h", 0, 0.1659, 0.5], ["Re", "2d", 0, 0.5, 0.5], ["O", "4i", 0.3033, 0, 0.6673], ["O", "8j", 0.2179, 0.371, 0.6952]], "relaxed_in": "r²SCAN", "starting_structure": "a calculated one from the Open Quantum Materials Database"}, "ground_state": {"method": "r²SCAN", "program": "our DFT code", "energy_above_hull_meV_per_atom": 43, "magnetic_order": "none"}, "notes_on_the_results": {"notes": ["VASP then ran HSE06 on eight of the defect's structures and on the perfect cell, with the atoms held. Those are the states that were stable in r²SCAN or might become so, and the hybrid hasn't tested any other charge. The valence-band top is the perfect cell's highest level, moved by r²SCAN's step from its k-point to the true top, and the gap of 3.5 eV is HSE06's by our DFT code. These values leave out spin–orbit coupling, which narrows the ground state's gap by 0.05 eV.", "Its levels in HSE06 aren't settled, since not every run finished soundly.", "Counting from the valence-band top, the study from r²SCAN's energies, in the same gap, has (+2/+1) at 1.38 eV; (+1/−1) at 1.97 eV; (−1/−2) at 2.84 eV.", "These further numbers aren't settled. By HSE06's own states, at +3, +2, +1, −1, −2, −3 and −4, (+2/+1) lies 1.20 eV above the valence-band top, (+1/−1) lies 1.43 eV below the conduction-band bottom and (−1/−2) lies 0.30 eV below the conduction-band bottom."], "on_the_method": {"known_error": "This sort of defect wasn't checked systematically, but donors' levels deeper than 0.1 eV were 0.3 eV from measured ones on average, and anion vacancies' 0.5 eV."}}, "run_times": {"this_property": ["Our DFT code, r²SCAN single point (12 atoms, 4×4×4 k-mesh): 11 s on 4 vCPUs (Intel Xeon).", "Our DFT code, HSE06 single point (12 atoms, 4×4×4 k-mesh): 22 s on 16 vCPUs (AMD EPYC).", "Our DFT code, r²SCAN single point with band energies (12 atoms, 5×5×5 k-mesh, bands at 4 k-points): 13 s on 4 vCPUs (Intel Xeon).", "Our DFT code, r²SCAN DFPT Γ-point phonons, permittivity and Born charges with their ground state (12 atoms, 100 k-points, further k-points of its own for the field's response): 41 s on 16 vCPUs (Intel Xeon).", "pydefect, finite-size charge corrections, 101 runs: 1 to 4 s each on 4 vCPUs, summing to 4.4 min.", "Its runs, timed or not, include those on the perfect crystal, and the semilocal search for the defect's structures."]}}